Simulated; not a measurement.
{"formula": "MnPd6Zn3", "space_group": "P2_1/m", "property": "Bader charges", "method": {"name": "r²SCAN, with Bader's analysis of the density", "program": "our DFT code", "known_error": "In our tests on over 100 crystals, our DFT code's and VASP's mean charges of an element differed by 0.01 e in the median, and by about 0.3 e at most, in perchlorates, where our DFT code's match a calculation with all the electrons."}, "notes": ["Sites are numbered by element in the order of the structure's list, and are given only where an element's atoms differ by 0.05 e or more.", "A Bader charge is not an oxidation state: in a salt it's usually smaller, and in an alloy it also counts how the atoms share the space.", "Our own script averages the atoms' charges, and gives any maximum of the density on a bond between two like atoms of a non-metal or metalloid to those atoms.", "Electrons between the atoms, as in an electride, count as an atom's unless the density has a maximum there.", "The remaining notes are on the crystal's structure and ground state.", "r²SCAN can give a metal moments that are too large, or that the real one lacks, and can choose the wrong order."], "structure": {"cell": {"a": 8.012, "b": 4.079, "c": 8.86, "beta": 97.66}, "sites": [["Mn", "2e", 0.0538, 0.25, 0.3956], ["Pd", "2e", 0.1663, 0.25, 0.7094], ["Pd", "2e", 0.3684, 0.25, 0.3101], ["Pd", "2e", 0.5403, 0.25, 0.8991], ["Pd", "2e", 0.7378, 0.25, 0.4862], ["Pd", "2e", 0.85, 0.25, 0.789], ["Pd", "2e", 0.936, 0.25, 0.0954], ["Zn", "2e", 0.2449, 0.25, 0.0197], ["Zn", "2e", 0.4517, 0.25, 0.6031], ["Zn", "2e", 0.6489, 0.25, 0.191]], "relaxed_in": "r²SCAN", "starting_structure": "a calculated one from the Alexandria database"}, "values": {"mean_charges_e": {"Mn": 0.89, "Pd": -0.4, "Zn": 0.5}, "charges_of_unlike_sites_e": {"Pd1": -0.48, "Pd2": -0.4, "Pd3": -0.39, "Pd4": -0.5, "Pd5": -0.27, "Pd6": -0.35}, "mean_basin_volumes_Å3": {"Mn": 11.5, "Pd": 16.5, "Zn": 11.0}}, "ground_state": {"method": "r²SCAN", "program": "our DFT code", "energy_above_hull_meV_per_atom": 6, "magnetic_order": "antiferromagnetic"}, "run_times": {"this_property": ["Our DFT code, r²SCAN single point with Bader charges (20 atoms, 320 k-points, spin-polarised): 3.5 min on 16 vCPUs (Intel Xeon)."]}}